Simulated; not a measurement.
{"reaction": "Rh(acnac)3 + H2 → RhH(acnac)2 + Hacnac", "what": "Exchange of acnac in tris(4-methylamino-3-penten-2-onato)rhodium with H2, in the gas", "ligands": {"acnac": "4-methylamino-3-penten-2-onato"}, "about": "Each species is calculated as one uncharged molecule in vacuum, in its lowest form found, whatever its form in a real solid, liquid or vapour. Molecules are chosen to fill series, and some have never been made.", "series": ["Exchange of X in RhX3 with H2, in the gas"], "method": {"program": "The DFT code, in Gaussian basis sets, with all electrons and scalar relativity (X2C).", "structures": "Shapes, conformers and spins were searched with the learned potential OrbMol-v2. The lowest few of each spin were then relaxed in PBE0-D3(BJ), which also gave the harmonic vibrations. That used x2c-TZVPPall on C and H, and the energies' basis on other atoms.", "energies": "Single points on those structures, each with a search for lower electronic states, in x2c-TZVPPall (quadruple zeta from K on) with added diffuse functions, and with no counterpoise correction. Open shells are unrestricted, and so is a singlet where that lowers it. Each species has the spin that is lowest in ωB97M-V, which is the main method. ωB97M(2) is a double hybrid. Its second-order term can fail badly for a partly filled d shell, above all in the first row.", "thermal_terms": "An ideal gas at 1 bar, of rigid rotors with PBE0-D3(BJ)'s unscaled harmonic vibrations. The entropy of modes under about 100 cm⁻¹ is damped by Grimme's formula. Only one conformer counts, so entropies and free energies of floppy molecules are rough. All the methods share these terms, and the spin–orbit shift.", "charges_and_bond_orders": "Intrinsic charges and spin populations come from the DFT code's own form of intrinsic atomic orbitals, and bond orders are Wiberg–Mayer indices in similar orbitals.", "spin_orbit_coupling": "Its shift is that of self-consistent two-component PBE0, in a triple-zeta basis with spin–orbit core potentials on heavy atoms. A light degenerate radical has its first-order lowering instead, and a free F, Cl or Br atom has its hydride's shift plus that lowering (an atom's from the DFT code's built-in PBE atom)."}, "check_against_measurements": "This reaction counts as unchecked, as the check had too few cases like it. On 30 measured exchange enthalpies (nearly all the mean, per ligand, of replacing all of a centre's halides, methyls or hydrides with HF or water), ωB97M-V is off by a mean of 5 kJ/mol (11%), and passes the marks that were set beforehand.", "check_of_the_search": "Of 139 random reactions that were searched again, with 2.5 times the effort and other random starts, 0 of 263 species and 2 of 32 saddles came out over 4 kJ/mol lower. The largest fall in a barrier was 41 kJ/mol (13%). The reaction enthalpies moved by a mean of 0.1 kJ/mol (0.04%). That leaves out 1 whose repeat hadn't ended.", "products_less_reactants": {"enthalpy_at_298_K_kJ_per_mol": {"ωB97M-V": 64.4, "PBE0-D3(BJ)": 50.2, "r²SCAN-D4": 74.3, "ωB97M(2)": 84.2}, "agreement": "The 4 values agree on its sign. They span 34 kJ/mol, or 53% of ωB97M-V's.", "its_parts_kJ_per_mol": {"ωB97M-V electronic energy": 52.5, "spin–orbit shift": 0.3, "PBE0-D3(BJ) zero-point energy": 16.0, "heating to 298 K": -4.4}, "PBE0-D3(BJ)_entropy_at_298_K_J_per_mol_K": 110, "ωB97M-V_Gibbs_energy_at_1_bar_kJ_per_mol": {"298 K": 32, "500 K": 10, "700 K": -10}, "D3(BJ)_dispersion's_part_of_PBE0's_value_kJ_per_mol": 43.7}, "barrier": {"path": "One step, in the reactant's spin, in which one molecule of the co-reactant binds to the centre, and passes a hydrogen to the leaving ligand's donor atom. No other mechanism was searched, and one may be faster. Oxidative addition followed by reductive elimination, a common path on a centre with d electrons to spare, wasn't searched.", "search": "It's the lowest found in 32 tries with the learned potential OrbMol-v2, refined in PBE0-D3(BJ). It was followed downhill to both sides in PBE0-D3(BJ) too.", "check_against_measurements": "This kind of step is unchecked, as the check had no such case. A check on 9 measured activation energies (of β-hydride elimination from alkyls of B, Al and Ga, and of the decay of SiH4, Si2H6 and GeH4) missed its marks, as only 5 gave a saddle in PBE0. With ωB97M-V added for such saddles, 9 of the same cases give one, and ωB97M-V is off by a mean of 10 kJ/mol (6.3%), and most on Si2H6, whose saddle lies under its products. Its changes between like molecules are 83% off, and too few are clear for a verdict.", "from_the_separate_reactants_to_the_saddle_without_tunnelling": {"enthalpy_at_298_K_kJ_per_mol": {"ωB97M-V": 178.5, "PBE0-D3(BJ)": 177.3, "r²SCAN-D4": 178.0, "ωB97M(2)": 191.6}, "agreement": "The 4 values agree on its sign. They span 14 kJ/mol, or 8% of ωB97M-V's.", "its_parts_kJ_per_mol": {"ωB97M-V electronic energy": 178.9, "spin–orbit shift": -0.4, "PBE0-D3(BJ) zero-point energy": 4.3, "heating to 298 K": -4.2}, "PBE0-D3(BJ)_entropy_at_298_K_J_per_mol_K": -99, "ωB97M-V_Gibbs_energy_at_1_bar_kJ_per_mol": {"298 K": 208, "500 K": 229, "700 K": 250}, "D3(BJ)_dispersion's_part_of_PBE0's_value_kJ_per_mol": -2.2}, "saddle_in_PBE0-D3(BJ)": {"imaginary_wavenumber_cm⁻¹": 342, "breaking": [{"bond": "H–H", "length_Å": 0.762, "order": 0.89}, {"bond": "Rh–N", "length_Å": 3.038, "order": 0.05}], "forming": [{"bond": "N–H", "length_Å": 2.019, "order": 0.04}, {"bond": "Rh–H", "length_Å": 2.333, "order": 0.04}], "moving_hydrogen's_intrinsic_charge_e": 0.0, "centre's_intrinsic_charge_e": 1.13, "atoms_Å": "Rh 0.000 0.000 0.000; C -1.625 3.255 -2.381; C -1.420 2.220 -1.311; N -0.349 1.475 -1.343; C 0.613 1.686 -2.409; C -2.430 2.148 -0.320; C -2.531 1.237 0.713; C -3.692 1.312 1.660; O -1.726 0.281 0.962; H -1.644 2.791 -3.370; H -0.807 3.978 -2.388; H -2.560 3.788 -2.230; H 1.002 2.710 -2.397; H 1.430 0.986 -2.281; H 0.162 1.507 -3.389; H -3.227 2.872 -0.401; H -4.369 2.129 1.417; H -4.241 0.369 1.636; H -3.319 1.442 2.678; C 1.666 1.817 3.498; C 1.081 0.816 2.535; N 0.869 1.174 1.295; C 1.365 2.425 0.768; C 0.829 -0.461 3.074; C 0.446 -1.593 2.373; C 0.348 -2.910 3.080; O 0.171 -1.636 1.137; H 2.720 2.000 3.278; H 1.600 1.432 4.512; H 1.142 2.772 3.453; H 0.540 3.095 0.520; H 1.937 2.220 -0.136; H 2.024 2.924 1.474; H 1.015 -0.581 4.130; H 0.607 -2.833 4.134; H -0.669 -3.295 2.983; H 1.012 -3.628 2.595; C 0.973 -3.422 -3.771; C 0.981 -2.354 -2.706; N 0.128 -1.390 -2.698; C -0.832 -1.288 -3.763; C 2.016 -2.455 -1.714; C 2.405 -1.488 -0.829; C 3.600 -1.723 0.049; O 1.879 -0.309 -0.689; H 0.014 -3.948 -3.786; H 1.105 -2.978 -4.761; H 1.764 -4.152 -3.614; H -1.586 -0.544 -3.493; H -0.365 -0.957 -4.700; H -1.360 -2.225 -3.982; H 2.607 -3.361 -1.726; H 3.290 -1.661 1.096; H 4.073 -2.687 -0.131; H 4.331 -0.928 -0.114; H -1.799 -1.303 -0.713; H -1.274 -1.449 -1.245"}}, "rates": {"method": "Transition-state theory for this one path, with no tunnelling or recrossing, for a free precursor molecule in 100 Pa of the co-reactant. It's capped where the step or its reverse would outrun the collisions of hard spheres 5 Å across. Oxidative addition followed by reductive elimination, a common path on a centre with d electrons to spare, wasn't searched. It's the forward rate alone, in the high-pressure limit, so a small molecule at a reactor's pressure can be far slower, and a surface far faster. The rates aren't checked against measurements, and an error of 10 kJ/mol changes one 8-fold at 300 °C. The methods share their entropies, whose error can be tenfold too, and isn't in the spread.", "200 °C": {"log10_of_the_rate_per_s": {"ωB97M-V": -15.0, "PBE0-D3(BJ)": -14.9, "r²SCAN-D4": -14.9, "ωB97M(2)": -16.5}, "spread_across_methods_in_powers_of_ten": 1.6, "in_ωB97M-V": {"set_by": "the saddle", "ΔH_kJ_per_mol": 178, "log10_of_the_prefactor_of_exp(−ΔH/RT)_per_s": 4.7}}, "300 °C": {"log10_of_the_rate_per_s": {"ωB97M-V": -11.5, "PBE0-D3(BJ)": -11.4, "r²SCAN-D4": -11.5, "ωB97M(2)": -12.7}, "spread_across_methods_in_powers_of_ten": 1.3, "in_ωB97M-V": {"set_by": "the saddle", "ΔH_kJ_per_mol": 178, "log10_of_the_prefactor_of_exp(−ΔH/RT)_per_s": 4.7}}, "400 °C": {"log10_of_the_rate_per_s": {"ωB97M-V": -9.1, "PBE0-D3(BJ)": -9.0, "r²SCAN-D4": -9.0, "ωB97M(2)": -10.1}, "spread_across_methods_in_powers_of_ten": 1.1, "in_ωB97M-V": {"set_by": "the saddle", "ΔH_kJ_per_mol": 179, "log10_of_the_prefactor_of_exp(−ΔH/RT)_per_s": 4.8}}}, "species": [{"species": "Rh(acnac)3", "name": "tris(4-methylamino-3-penten-2-onato)rhodium", "formula": "C18H30N3O3Rh", "spin": "singlet", "spins_tried": ["singlet", "triplet", "quintet"], "starts_relaxed": {"by the learned potential": 46, "by DFT, until clearly higher": 5}, "in_PBE0-D3(BJ)": {"bonds_to_the_centre": [{"ligand": "acnac", "count": 1, "binds": "by 2 of its 2 possible donor atoms", "distances_Å": {"Rh–N": 2.023, "Rh–O": 2.0}, "sum_of_those_bonds'_orders": 0.9, "ligand's_intrinsic_charge_e": -0.37}, {"ligand": "acnac", "count": 1, "binds": "by 2 of its 2 possible donor atoms", "distances_Å": {"Rh–N": 2.041, "Rh–O": 2.011}, "sum_of_those_bonds'_orders": 0.84, "ligand's_intrinsic_charge_e": -0.38}, {"ligand": "acnac", "count": 1, "binds": "by 2 of its 2 possible donor atoms", "distances_Å": {"Rh–N": 2.036, "Rh–O": 1.998}, "sum_of_those_bonds'_orders": 0.87, "ligand's_intrinsic_charge_e": -0.37}], "angles_degrees": {"N–Rh–N": [89, 93, 178], "N–Rh–O": [86, 87, 92, 93, 94, 174], "O–Rh–O": [86, 89, 172]}, "centre's_charge_e": {"intrinsic": 1.11, "Bader": 1.38}, "dipole_moment_D": 2.69, "highest_filled_level_eV": -5.12, "orbital_gap_eV": 4.49, "zero_point_energy_kJ_per_mol": 1221.2, "entropy_at_298_K_J_per_mol_K": 758, "strongest_harmonic_infrared_bands_[cm⁻¹,km/mol]": [[1463, 229], [1544, 281], [1570, 1121], [1669, 526], [3052, 151]], "atoms_Å": "Rh 0.000 0.000 0.000; C -1.496 3.501 -2.124; C -1.364 2.304 -1.219; N -0.280 1.582 -1.229; C 0.782 1.834 -2.175; C -2.482 2.048 -0.384; C -2.705 0.932 0.404; C -4.011 0.794 1.131; O -1.915 -0.048 0.575; H -1.537 3.201 -3.174; H -0.652 4.183 -2.010; H -2.410 4.044 -1.897; H 1.685 2.163 -1.654; H 1.036 0.906 -2.689; H 0.517 2.580 -2.921; H -3.283 2.772 -0.427; H -4.667 1.647 0.971; H -4.515 -0.116 0.799; H -3.815 0.679 2.199; C 0.406 1.687 4.005; C 0.275 0.739 2.842; N 0.355 1.189 1.620; C 0.697 2.570 1.376; C 0.092 -0.620 3.187; C 0.121 -1.712 2.338; C 0.059 -3.095 2.919; O 0.207 -1.689 1.070; H 1.436 2.038 4.111; H 0.130 1.187 4.930; H -0.229 2.565 3.880; H -0.198 3.168 1.176; H 1.342 2.626 0.501; H 1.235 3.021 2.209; H 0.004 -0.836 4.242; H 0.009 -3.086 4.006; H -0.815 -3.613 2.520; H 0.940 -3.657 2.602; C 0.261 -2.870 -3.283; C 0.590 -1.864 -2.209; N -0.356 -1.229 -1.584; C -1.747 -1.443 -1.907; C 1.975 -1.675 -1.962; C 2.567 -0.789 -1.083; C 4.065 -0.711 -1.015; O 1.976 0.020 -0.295; H -0.408 -3.645 -2.904; H -0.232 -2.395 -4.134; H 1.169 -3.346 -3.643; H -2.247 -0.478 -2.007; H -1.887 -1.998 -2.833; H -2.241 -1.978 -1.093; H 2.648 -2.285 -2.546; H 4.389 -0.930 0.004; H 4.546 -1.403 -1.704; H 4.387 0.307 -1.244"}}, {"species": "H2", "name": "hydrogen", "formula": "H2", "smiles": "[H][H]", "spin": "singlet"}, {"species": "RhH(acnac)2", "name": "hydridobis(4-methylamino-3-penten-2-onato)rhodium", "formula": "C12H21N2O2Rh", "spin": "singlet", "spins_tried": ["singlet", "triplet", "quintet"], "starts_relaxed": {"by the learned potential": 46, "by DFT, until clearly higher": 5}, "in_PBE0-D3(BJ)": {"bonds_to_the_centre": [{"ligand": "H", "count": 1, "distances_Å": {"Rh–H": 1.492}, "bond_order": 0.88, "relaxed_force_constant_N_per_m": 322, "ligand's_intrinsic_charge_e": 0.01}, {"ligand": "acnac", "count": 2, "binds": "by 2 of its 2 possible donor atoms", "distances_Å": {"Rh–N": 2.047, "Rh–O": 1.995}, "sum_of_those_bonds'_orders": 0.86, "ligand's_intrinsic_charge_e": -0.4}], "angles_degrees": {"H–Rh–N": [90], "H–Rh–O": [93], "N–Rh–N": [180], "N–Rh–O": [88, 92], "O–Rh–O": [173]}, "centre's_charge_e": {"intrinsic": 0.79, "Bader": 0.98}, "dipole_moment_D": 0.34, "highest_filled_level_eV": -5.22, "orbital_gap_eV": 4.44, "zero_point_energy_kJ_per_mol": 833.9, "entropy_at_298_K_J_per_mol_K": 601, "strongest_harmonic_infrared_bands_[cm⁻¹,km/mol]": [[1462, 202], [1524, 220], [1580, 833], [1647, 464], [3024, 148]], "atoms_Å": "Rh 0.000 0.000 0.000; H -0.946 0.706 -0.913; C 1.646 -2.292 -3.360; C 0.838 -1.880 -2.161; N 1.038 -0.706 -1.617; C 2.003 0.163 -2.270; C -0.110 -2.829 -1.712; C -1.003 -2.678 -0.677; C -1.963 -3.784 -0.350; O -1.114 -1.653 0.077; H 2.717 -2.247 -3.150; H 1.461 -1.624 -4.204; H 1.395 -3.305 -3.663; H 2.045 1.109 -1.745; H 3.006 -0.275 -2.263; H 1.726 0.350 -3.312; H -0.148 -3.763 -2.253; H -1.831 -4.085 0.692; H -1.826 -4.650 -0.993; H -2.987 -3.419 -0.453; C -1.551 2.219 3.453; C -0.712 1.784 2.284; N -1.033 0.701 1.623; C -2.248 0.019 2.034; C 0.390 2.620 1.983; C 1.275 2.475 0.939; C 2.377 3.475 0.751; O 1.266 1.540 0.070; H -1.127 3.103 3.923; H -2.570 2.453 3.137; H -1.626 1.429 4.203; H -3.115 0.685 1.981; H -2.172 -0.350 3.062; H -2.420 -0.830 1.384; H 0.538 3.471 2.630; H 2.276 3.948 -0.228; H 2.371 4.243 1.521; H 3.341 2.961 0.763"}}, {"species": "Hacnac", "name": "4-methylamino-3-penten-2-one", "formula": "C6H11NO", "smiles": "CN/C(C)=C\\C(C)=O", "spin": "singlet"}], "run_times": ["search over shapes, conformers and spins, with the learned potential OrbMol-v2, 4 runs (2 to 55 atoms): 10 to 1,556 s each on 4 vCPUs (AMD EPYC).", "PBE0-D3(BJ) relaxations and vibrations, in the DFT code (55 atoms): 1,966 s on 32 vCPUs (AMD EPYC).", "single points in four functionals, with PBE0's charges and bond orders, in the DFT code, 2 runs (55 to 57 atoms): 712 to 1,179 s each on 32 vCPUs (AMD EPYC).", "PBE0-D3(BJ) relaxations and vibrations, in the DFT code (2 atoms): 3 s on 4 vCPUs (AMD EPYC).", "single points in four functionals, with PBE0's charges and bond orders, in the DFT code (2 atoms): 10 s on 4 vCPUs (AMD EPYC).", "PBE0-D3(BJ) relaxations and vibrations, in the DFT code (38 atoms): 1,669 s on 16 vCPUs (AMD EPYC).", "single points in four functionals, with PBE0's charges and bond orders, in the DFT code (38 atoms): 710 s on 16 vCPUs (AMD EPYC).", "PBE0-D3(BJ) relaxations and vibrations, in the DFT code (19 atoms): 63 s on 8 vCPUs (AMD EPYC).", "single points in four functionals, with PBE0's charges and bond orders, in the DFT code (19 atoms): 57 s on 8 vCPUs (AMD EPYC).", "PBE0 single points without and with spin–orbit coupling, in the DFT code, 2 runs (38 to 55 atoms): 60 to 132 s each on 16 vCPUs (AMD EPYC).", "PBE0 single points without and with spin–orbit coupling, in the DFT code, 2 runs (2 to 19 atoms): 3 to 16 s each on 4 vCPUs (AMD EPYC).", "search for the saddle point, with the learned potential OrbMol-v2 (57 atoms): 2,948 s on 4 vCPUs (AMD EPYC).", "PBE0-D3(BJ) saddle search and vibrations, in the DFT code (57 atoms): 2,535 s on 32 vCPUs (AMD EPYC).", "PBE0 single points without and with spin–orbit coupling, in the DFT code (57 atoms): 93 s on 32 vCPUs (AMD EPYC)."]}